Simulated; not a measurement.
{"formula": "C12H16N2O4S2", "space_group": "P2_1", "property": "electric field gradients and quadrupole couplings", "method": {"name": "r²SCAN+rVV10", "program": "dft", "known_error": "In our tests on 74 crystals, 83 quadrupole couplings of various elements lay typically 10% from the measured ones, and within 25% four times in five, though small ones can be far off."}, "notes": ["The gradients are for atoms at rest. Vzz is the tensor's principal value of largest size. A coupling is the size of eQVzz/h, for the isotope's tabulated quadrupole moment Q (Stone, IAEA, INDC(NDS)-0833, 2021). A site's number counts its element's sites in the structure's order.", "Our tests had no ²H, and no ¹⁴N in a molecule. Where water or a CH₃, NH₃ or NH₄ group turns, a measured coupling is an average, and can be far smaller.", "The remaining notes are on the crystal's structure and ground state.", "In a crystal of molecules, the gap in r²SCAN+rVV10 was typically 35 to 45% narrower than by G₀W₀ in our tests."], "caution": "Some of these results are doubtful; see the notes after them.", "structure": {"cell": {"a": 9.927, "b": 5.481, "c": 13.647, "beta": 112.06}, "sites": [["C", "2a", 0.0191, 0, 0.3814], ["C", "2a", 0.0165, 0.219, 0.3291], ["C", "2a", 0.1039, 0.8702, 0.698], ["C", "2a", 0.0996, 0.4337, 0.5936], ["C", "2a", 0.1519, 0.395, 0.9031], ["C", "2a", 0.2198, 0.5858, 0.6198], ["C", "2a", 0.2223, 0.8065, 0.6715], ["C", "2a", 0.2978, 0.1558, 0.1867], ["C", "2a", 0.3054, 0.9669, 0.269], ["C", "2a", 0.3446, 0.9822, 0.6999], ["C", "2a", 0.3702, 0.7153, 0.9878], ["C", "2a", 0.4547, 0.6203, 0.3536], ["H", "2a", 0.0395, 0.3443, 0.8876], ["H", "2a", 0.1073, 0.2741, 0.3089], ["H", "2a", 0.1126, 0.8796, 0.4019], ["H", "2a", 0.107, 1.0405, 0.7388], ["H", "2a", 0.0983, 0.2624, 0.5539], ["H", "2a", 0.1747, 0.3952, 0.8309], ["H", "2a", 0.1804, 0.4394, 0.1179], ["H", "2a", 0.227, 0.2743, 0.962], ["H", "2a", 0.202, 0.8695, 0.2451], ["H", "2a", 0.3128, 0.5278, 0.6025], ["H", "2a", 0.3204, 0.0633, 0.343], ["H", "2a", 0.3911, 0.7068, 0.9149], ["H", "2a", 0.4063, 0.8895, 0.0273], ["H", "2a", 0.4006, 0.8537, 0.5765], ["H", "2a", 0.4218, 0.5652, 0.0412], ["H", "2a", 0.4847, 0.8185, 0.2388], ["O", "2a", 0.1595, 0.6821, 0.0612], ["O", "2a", 0.1804, 0.2897, 0.1632], ["O", "2a", 0.3676, 0.1298, 0.772], ["O", "2a", 0.3916, 0.1818, 0.1499], ["N", "2a", 0.4239, 0.8018, 0.2845], ["N", "2a", 0.4265, 0.9754, 0.6373], ["S", "2a", 0.1781, 0.699, 0.9555], ["S", "2a", 0.3586, 0.5567, 0.4288]], "relaxed_in": "r²SCAN+rVV10", "starting_structure": "a measured one from the Crystallography Open Database"}, "values": {"sites": {"C1": {"Vzz_1e21_V_per_m2": 3.42, "asymmetry": 0.05}, "C2": {"Vzz_1e21_V_per_m2": 3.36, "asymmetry": 0.1}, "C3": {"Vzz_1e21_V_per_m2": 3.31, "asymmetry": 0.17}, "C4": {"Vzz_1e21_V_per_m2": 3.14, "asymmetry": 0.04}, "C5": {"Vzz_1e21_V_per_m2": 2.27, "asymmetry": 0.1}, "C6": {"Vzz_1e21_V_per_m2": 3.08, "asymmetry": 0.14}, "C7": {"Vzz_1e21_V_per_m2": 2.1, "asymmetry": 0.75}, "C8": {"Vzz_1e21_V_per_m2": 3.82, "asymmetry": 0.69}, "C9": {"Vzz_1e21_V_per_m2": 2.89, "asymmetry": 0.25}, "C10": {"Vzz_1e21_V_per_m2": 3.35, "asymmetry": 0.79}, "C11": {"Vzz_1e21_V_per_m2": 2.23, "asymmetry": 0.16}, "C12": {"Vzz_1e21_V_per_m2": 2.32, "asymmetry": 0.98}, "H1": {"Vzz_1e21_V_per_m2": 2.73, "asymmetry": 0.04, "isotope": "2H", "quadrupole_coupling_size_MHz": 0.188, "highest_NQR_line_MHz": 0.143}, "H2": {"Vzz_1e21_V_per_m2": 2.84, "asymmetry": 0.08, "isotope": "2H", "quadrupole_coupling_size_MHz": 0.196, "highest_NQR_line_MHz": 0.151}, "H3": {"Vzz_1e21_V_per_m2": 2.75, "asymmetry": 0.05, "isotope": "2H", "quadrupole_coupling_size_MHz": 0.19, "highest_NQR_line_MHz": 0.145}, "H4": {"Vzz_1e21_V_per_m2": 2.9, "asymmetry": 0.05, "isotope": "2H", "quadrupole_coupling_size_MHz": 0.201, "highest_NQR_line_MHz": 0.153}, "H5": {"Vzz_1e21_V_per_m2": 2.87, "asymmetry": 0.06, "isotope": "2H", "quadrupole_coupling_size_MHz": 0.198, "highest_NQR_line_MHz": 0.151}, "H6": {"Vzz_1e21_V_per_m2": 2.76, "asymmetry": 0.05, "isotope": "2H", "quadrupole_coupling_size_MHz": 0.191, "highest_NQR_line_MHz": 0.146}, "H7": {"Vzz_1e21_V_per_m2": 1.95, "asymmetry": 0.13, "isotope": "2H", "quadrupole_coupling_size_MHz": 0.135, "highest_NQR_line_MHz": 0.105}, "H8": {"Vzz_1e21_V_per_m2": 2.73, "asymmetry": 0.03, "isotope": "2H", "quadrupole_coupling_size_MHz": 0.189, "highest_NQR_line_MHz": 0.143}, "H9": {"Vzz_1e21_V_per_m2": 2.71, "asymmetry": 0.08, "isotope": "2H", "quadrupole_coupling_size_MHz": 0.187, "highest_NQR_line_MHz": 0.144}, "H10": {"Vzz_1e21_V_per_m2": 2.83, "asymmetry": 0.07, "isotope": "2H", "quadrupole_coupling_size_MHz": 0.195, "highest_NQR_line_MHz": 0.15}, "H11": {"Vzz_1e21_V_per_m2": 2.55, "asymmetry": 0.07, "isotope": "2H", "quadrupole_coupling_size_MHz": 0.176, "highest_NQR_line_MHz": 0.135}, "H12": {"Vzz_1e21_V_per_m2": 2.74, "asymmetry": 0.03, "isotope": "2H", "quadrupole_coupling_size_MHz": 0.19, "highest_NQR_line_MHz": 0.144}, "H13": {"Vzz_1e21_V_per_m2": 2.75, "asymmetry": 0.04, "isotope": "2H", "quadrupole_coupling_size_MHz": 0.19, "highest_NQR_line_MHz": 0.144}, "H14": {"Vzz_1e21_V_per_m2": 3.21, "asymmetry": 0.19, "isotope": "2H", "quadrupole_coupling_size_MHz": 0.221, "highest_NQR_line_MHz": 0.177}, "H15": {"Vzz_1e21_V_per_m2": 2.72, "asymmetry": 0.03, "isotope": "2H", "quadrupole_coupling_size_MHz": 0.188, "highest_NQR_line_MHz": 0.142}, "H16": {"Vzz_1e21_V_per_m2": 3.04, "asymmetry": 0.16, "isotope": "2H", "quadrupole_coupling_size_MHz": 0.21, "highest_NQR_line_MHz": 0.166}, "O1": {"Vzz_1e21_V_per_m2": 16.7, "asymmetry": 0.18, "isotope": "17O", "quadrupole_coupling_size_MHz": 10.3, "highest_NQR_line_MHz": 3.08}, "O2": {"Vzz_1e21_V_per_m2": 12.4, "asymmetry": 0.19, "isotope": "17O", "quadrupole_coupling_size_MHz": 7.67, "highest_NQR_line_MHz": 2.28}, "O3": {"Vzz_1e21_V_per_m2": -15.2, "asymmetry": 0.14, "isotope": "17O", "quadrupole_coupling_size_MHz": 9.42, "highest_NQR_line_MHz": 2.82}, "O4": {"Vzz_1e21_V_per_m2": -14.2, "asymmetry": 0.11, "isotope": "17O", "quadrupole_coupling_size_MHz": 8.78, "highest_NQR_line_MHz": 2.63}, "N1": {"Vzz_1e21_V_per_m2": -6.48, "asymmetry": 0.51, "Vzz_axis": "at 89° to the line to its nearest atom, an H", "isotope": "14N", "quadrupole_coupling_size_MHz": 3.2, "highest_NQR_line_MHz": 2.82}, "N2": {"Vzz_1e21_V_per_m2": -6.9, "asymmetry": 0.4, "Vzz_axis": "at 89° to the line to its nearest atom, an H", "isotope": "14N", "quadrupole_coupling_size_MHz": 3.41, "highest_NQR_line_MHz": 2.89}, "S1": {"Vzz_1e21_V_per_m2": -20.6, "asymmetry": 0.39, "isotope": "33S", "quadrupole_coupling_size_MHz": 34.5, "highest_NQR_line_MHz": 17.7}, "S2": {"Vzz_1e21_V_per_m2": 20.6, "asymmetry": 0.81, "isotope": "33S", "quadrupole_coupling_size_MHz": 34.6, "highest_NQR_line_MHz": 19.1}}}, "ground_state": {"method": "r²SCAN+rVV10", "program": "dft", "energy_above_hull_meV_per_atom": 178, "magnetic_order": "none"}, "notes_on_the_results": {"notes": ["By Löwdin's projections, N1's p orbital along the axis of Vzz holds 1.55 electrons, and the two across it 1.24 each on average; N2's p orbital along the axis of Vzz holds 1.58 electrons, and the two across it 1.24 each on average. These counts move charge from anions to cations, so they compare only between sites with like neighbours, and to about 0.03 electron. In our tests such counts followed large changes of a gradient, but not always those of about 10%.", "Where the asymmetry is near 1, Vzz's sign and axis say little.", "The remaining notes are on the crystal's structure and ground state.", "Its volume ends 8% smaller than in the measured structure from which it began. The calculation leaves out thermal and zero-point expansion."]}, "run_times": {"this_property": ["r²SCAN+rVV10 single point with electric field gradients (72 atoms, 60 k-points): 51 s on 16 vCPUs (Intel Xeon).", "r²SCAN+rVV10 single point (72 atoms, 60 k-points): 73 s on 16 vCPUs (Intel Xeon).", "Together these used 33 vCPU-minutes."]}}